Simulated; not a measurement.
{"material": "amorphous SiO₂/largely crystalline HfO₂ with an oxide layer of 50% P and 50% U", "family": "dipole layers between amorphous silica and largely crystalline hafnia", "design": {"dopant": "U", "codopant": "P", "share": 50}, "added_cations_1e14_per_cm2": {"P": 3.63, "U": 3.63}, "method": "Learned potentials made this structure. NEP89 quenched the two films, and PET-MAD relaxed them, and then, with every mass set to 25 u, melted the middle of the stack at 5000 K, held it at 3200 K for 4.5 ps, cooled it to 1400 K in 9 ps and then to 100 K, and relaxed it. r²SCAN at 500 eV (PAW, Γ point, dipole correction) then relaxed it for up to 12 steps, towards 0.12 eV/Å. Atoms tagged 0 stayed where the potentials put them, and those tagged 2 moved as one body. The undoped stacks' and crystalline oxides' values were calculated beforehand in the DFT code, with the same PAW files. A threshold shift is the vacuum step of a blank, which is the same stack with a layer of HfO₂, less this stack's. In trials with P alone, no chain of bonds joined the silica to the hafnia in 3 of 16 cells. The shift of such a cell is that of two separate faces with the oxide between them, and not of a bonded gate stack.", "check_against_measurements": "This method missed its check: for six elements, differences between mean shifts were 0.32 V off, where 0.25 was allowed and predicting no change gives 0.44. That supports a large change's direction, and not its size. The other quantities are unchecked. No measured shift was compared for P. No measured shift was compared for U.", "limits": "There is no silicon channel, gate metal or fixed charge, and the layer was put at the interface by hand. The potentials have no explicit long-range electrostatics. PET-MAD's energies favour large dipoles more than r²SCAN's do, so it probably exaggerates differences between layers. The slab's free faces can set its gap. The melt's height is fixed by an assumed volume for each oxide, which the added thickness mostly repeats.", "note": "This is one small glass. Its step scatters from glass to glass by 0.6 to 1.2 V, depending on the layer, so only the mean of many is a prediction. A state's shares are as the DFT code divides it among the atoms, and another division would give other shares.", "zero_of_the_shifts": "The blank only adds HfO₂ to HfO₂, which should shift nothing, yet its vacuum step lies 0.26 ± 0.05 V from that of the stack with no layer, for an unknown cause. So the zero of these shifts is unsure by about that much, and those from the blank were mostly more negative than the measured ones.", "threshold_shift_of_all_cells_V": {"mean": -0.467, "standard_error": 0.073, "cells": 119, "mean_from_the_stack_with_no_layer": -0.19}, "r2SCAN": {"vacuum_step_hafnia_less_silica_eV": -2.098, "slab_gap_eV": 1.724, "highest_filled_state_shares": {"Si": 0.0, "O": 0.76, "Hf": 0.01, "P": 0.0, "U": 0.22}, "lowest_empty_state_shares": {"Si": 0.0, "O": 0.09, "Hf": 0.0, "P": 0.0, "U": 0.91}, "threshold_shift_V": 0.404, "largest_force_left_eV_per_angstrom": 2.005, "dopants": {"P": {"effective_coordination_number": 3.95, "oxygen_bond_angstrom": 1.53, "share_of_its_oxygens_on_Si": 0.25, "share_of_its_oxygens_on_Hf": 0.5}, "U": {"effective_coordination_number": 3.44, "oxygen_bond_angstrom": 1.932, "share_of_its_oxygens_on_Si": 0.07, "share_of_its_oxygens_on_Hf": 0.6}}, "Si_O_Si_bridges": 43, "oxygens_on_one_Si": 10, "O_O_bonds": 0}, "structure_from_the_learned_potentials": {"cell_angstrom": [10.5, 10.5, 31.0], "elements": "Si O O O O O Si O O O O O Si Si O Si O O O Si O O O Si O Si Si Si O O Si Si O Si Si Si O O O Si Si O Si O O Si O O O O O Si O Si O O O O Si O Si O Si O O O O O O O O O O O O O O O Hf Hf O O O O O Hf Hf Hf Hf O O O O O O O Hf O Hf Hf O Hf O Hf Hf O O O O O Hf O O O O O O Hf O O O Hf O O Hf Hf O Hf O O Hf O Hf Hf O Hf O O O O O O Hf Hf P U U O O O O O O P O P O O O O O O O U O O O O O O O U P O", "tags": "110111110011111110000100100001110110001000001000001010101010001011100111111222121221212111212211212222212221112112122112121111122212212211122211111111111111111111111111111111", "positions_angstrom": [[0.301, 2.647, 11.62], [3.875, 5.936, 13.117], [5.498, 1.942, 8.027], [5.222, 8.848, 12.061], [0.256, 1.712, 12.986], [3.561, 8.186, 10.008], [2.56, 6.954, 9.614], [9.248, 8.925, 16.768], [8.62, 5.064, 6.927], [3.021, 6.167, 8.233], [1.856, 2.994, 11.419], [4.681, 5.699, 15.892], [5.032, 8.026, 10.696], [4.084, 6.476, 14.608], [4.842, 7.886, 14.492], [8.487, 6.724, 13.452], [9.883, 4.005, 11.394], [2.45, 4.68, 6.024], [6.457, 4.384, 8.256], [3.416, 8.642, 6.488], [3.221, 0.674, 7.667], [8.367, 5.614, 9.518], [1.993, 8.897, 7.284], [6.089, 3.212, 7.204], [0.943, 1.359, 21.432], [8.752, 9.887, 7.549], [2.376, 6.126, 6.718], [6.188, 8.374, 8.039], [5.011, 3.895, 6.201], [3.775, 1.633, 10.142], [3.989, 5.507, 11.578], [3.428, 2.572, 11.443], [9.232, 0.253, 6.249], [8.739, 5.139, 11.035], [9.979, 0.54, 13.82], [0.744, 7.982, 7.81], [3.233, 3.182, 8.019], [9.786, 8.64, 7.721], [1.077, 7.559, 9.346], [7.53, 5.58, 8.043], [8.826, 3.444, 6.828], [0.48, 1.343, 7.867], [0.002, 1.269, 6.307], [3.533, 9.895, 5.458], [2.587, 5.924, 10.848], [3.462, 3.5, 6.42], [7.404, 2.807, 6.357], [4.726, 8.61, 7.421], [8.807, 0.345, 8.868], [3.287, 2.171, 5.513], [2.442, 1.515, 15.46], [3.953, 1.818, 8.568], [9.525, 7.355, 14.514], [2.821, 0.724, 6.06], [4.257, 3.963, 11.261], [9.991, 2.781, 5.9], [2.246, 6.064, 17.511], [9.069, 2.975, 8.37], [5.905, 8.611, 13.52], [6.768, 6.92, 7.621], [9.789, 1.638, 8.927], [0.836, 6.633, 6.88], [10.096, 8.532, 15.469], [7.237, 9.408, 7.375], [3.26, 8.242, 16.894], [5.686, 1.846, 15.157], [9.107, 6.43, 11.975], [3.229, 7.18, 5.807], [1.272, 0.677, 5.546], [5.188, 6.419, 10.941], [6.312, 6.916, 19.942], [6.147, 8.526, 9.637], [2.404, 3.799, 20.453], [3.643, 7.409, 19.629], [5.752, 8.733, 18.333], [10.016, 5.374, 25.493], [1.959, 5.38, 25.532], [7.528, 3.632, 23.724], [7.433, 1.047, 14.4], [0.811, 0.124, 25.113], [0.662, 9.126, 21.52], [10.054, 3.624, 23.536], [1.961, 8.873, 25.533], [9.32, 1.245, 15.193], [4.761, 5.386, 25.474], [2.301, 10.284, 21.114], [3.392, 8.878, 23.998], [3.887, 9.467, 18.419], [0.064, 8.985, 18.445], [3.397, 8.769, 21.965], [4.763, 1.885, 25.476], [0.892, 5.579, 21.417], [10.053, 7.126, 23.536], [4.802, 7.13, 23.516], [8.952, 7.617, 19.549], [8.648, 1.861, 21.972], [8.644, 5.382, 24.02], [3.632, 5.506, 21.837], [8.644, 1.882, 24.02], [0.812, 7.126, 25.115], [7.53, 7.134, 23.725], [6.052, 0.134, 25.108], [4.761, 8.883, 25.472], [2.092, 5.783, 19.626], [0.813, 3.625, 25.115], [2.273, 0.126, 23.715], [4.801, 3.629, 23.52], [6.974, 0.189, 20.11], [2.76, 3.924, 14.327], [0.198, 4.908, 18.729], [6.054, 3.633, 25.108], [9.9, 3.341, 20.467], [1.941, 9.724, 19.191], [7.201, 5.383, 25.537], [6.063, 4.835, 21.228], [2.276, 3.629, 23.718], [10.017, 8.882, 25.492], [7.742, 3.799, 21.247], [4.167, 10.42, 20.167], [1.963, 1.875, 25.532], [6.164, 2.357, 21.481], [6.054, 7.133, 25.105], [8.731, 5.458, 21.923], [9.442, 10.196, 19.499], [4.751, 7.187, 21.347], [9.703, 0.224, 21.414], [3.62, 1.716, 21.925], [3.393, 1.878, 24.001], [7.204, 1.885, 25.542], [7.526, 0.135, 23.726], [4.477, 3.6, 21.143], [7.201, 8.885, 25.538], [3.392, 5.381, 24.0], [5.47, 0.487, 21.531], [2.273, 7.129, 23.713], [8.644, 8.884, 24.019], [8.683, 8.882, 21.837], [5.985, 8.89, 21.529], [6.925, 6.594, 17.146], [4.8, 0.132, 23.519], [10.021, 1.875, 25.489], [10.052, 0.122, 23.533], [0.95, 3.492, 21.689], [10.137, 7.217, 21.308], [9.638, 3.862, 18.99], [4.072, 2.8, 14.76], [7.325, 8.789, 19.841], [6.315, 9.958, 14.239], [7.187, 7.638, 13.312], [7.755, 2.784, 13.407], [4.596, 2.528, 19.362], [4.242, 0.76, 17.607], [0.666, 0.158, 17.233], [7.149, 4.164, 13.224], [4.265, 5.109, 19.037], [2.236, 7.177, 16.504], [5.732, 4.198, 13.683], [2.49, 6.763, 15.051], [3.908, 1.863, 12.789], [2.32, 2.218, 18.246], [10.316, 1.692, 10.421], [8.629, 0.132, 13.057], [8.157, 4.288, 19.225], [5.42, 6.168, 17.982], [8.013, 5.224, 14.005], [9.692, 2.657, 18.07], [0.852, 7.373, 19.58], [0.838, 7.871, 16.463], [7.33, 4.534, 11.71], [0.686, 3.608, 15.978], [4.25, 3.199, 16.989], [0.767, 1.936, 16.592], [3.839, 2.195, 18.071], [0.203, 9.7, 14.47]]}, "structure_after_r2SCAN": {"cell_angstrom": [10.5, 10.5, 31.0], "elements": "Si O O O O O Si O O O O O Si Si O Si O O O Si O O O Si O Si Si Si O O Si Si O Si Si Si O O O Si Si O Si O O Si O O O O O Si O Si O O O O Si O Si O Si O O O O O O O O O O O O O O O Hf Hf O O O O O Hf Hf Hf Hf O O O O O O O Hf O Hf Hf O Hf O Hf Hf O O O O O Hf O O O O O O Hf O O O Hf O O Hf Hf O Hf O O Hf O Hf Hf O Hf O O O O O O Hf Hf P U U O O O O O O P O P O O O O O O O U O O O O O O O U P O", "tags": "110111110011111110000100100001110110001000001000001010101010001011100111111222121221212111212211212222212221112112122112121111122212212211122211111111111111111111111111111111", "positions_angstrom": [[0.279, 2.771, 11.544], [3.73, 6.088, 13.028], [5.498, 1.942, 8.027], [5.166, 8.804, 12.095], [0.071, 1.922, 12.938], [3.524, 8.2, 10.021], [2.541, 6.966, 9.593], [9.058, 9.066, 16.406], [8.62, 5.064, 6.927], [3.021, 6.167, 8.233], [1.849, 3.041, 11.397], [4.285, 5.526, 15.812], [5.002, 8.041, 10.687], [3.952, 6.502, 14.557], [4.993, 7.727, 14.564], [8.556, 6.849, 13.352], [9.875, 4.112, 11.286], [2.45, 4.68, 6.024], [6.457, 4.384, 8.256], [3.416, 8.642, 6.488], [3.221, 0.674, 7.667], [8.383, 5.693, 9.467], [1.993, 8.897, 7.284], [6.089, 3.212, 7.204], [0.077, 1.624, 21.243], [8.752, 9.887, 7.549], [2.376, 6.126, 6.718], [6.188, 8.374, 8.039], [5.011, 3.895, 6.201], [3.78, 1.658, 10.154], [3.946, 5.549, 11.53], [3.423, 2.627, 11.428], [9.232, 0.253, 6.249], [8.743, 5.249, 10.972], [9.674, 0.721, 13.557], [0.744, 7.982, 7.81], [3.233, 3.182, 8.019], [9.786, 8.64, 7.721], [1.058, 7.564, 9.344], [7.53, 5.58, 8.043], [8.826, 3.444, 6.828], [0.48, 1.343, 7.867], [0.002, 1.269, 6.307], [3.533, 9.895, 5.458], [2.543, 5.899, 10.786], [3.462, 3.5, 6.42], [7.404, 2.807, 6.357], [4.726, 8.61, 7.421], [8.807, 0.345, 8.868], [3.287, 2.171, 5.513], [2.211, 1.947, 15.372], [3.953, 1.818, 8.568], [9.69, 7.402, 14.365], [2.821, 0.724, 6.06], [4.26, 4.009, 11.25], [9.991, 2.781, 5.9], [1.476, 6.377, 17.215], [9.069, 2.975, 8.37], [5.895, 8.61, 13.539], [6.768, 6.92, 7.621], [9.789, 1.638, 8.927], [0.836, 6.633, 6.88], [10.055, 8.747, 15.184], [7.237, 9.408, 7.375], [3.162, 8.214, 16.993], [5.508, 2.072, 15.134], [9.143, 6.543, 11.878], [3.229, 7.18, 5.807], [1.272, 0.677, 5.546], [5.164, 6.429, 10.895], [5.075, 7.23, 19.686], [6.123, 8.552, 9.641], [1.484, 4.042, 20.45], [2.477, 7.604, 19.67], [5.362, 9.513, 18.46], [9.19, 5.572, 25.412], [1.133, 5.578, 25.451], [6.701, 3.83, 23.643], [7.141, 1.188, 14.223], [-0.015, 0.323, 25.032], [-0.066, 9.453, 21.4], [9.227, 3.822, 23.454], [1.134, 9.072, 25.451], [9.013, 1.328, 14.982], [3.934, 5.584, 25.393], [1.575, 10.668, 21.049], [2.565, 9.077, 23.916], [3.292, 9.666, 18.458], [-0.39, 9.416, 18.15], [2.532, 9.051, 21.908], [3.936, 2.084, 25.394], [-0.003, 5.87, 21.161], [9.227, 7.324, 23.455], [3.976, 7.329, 23.434], [7.899, 7.387, 19.894], [8.017, 2.192, 21.869], [7.818, 5.58, 23.939], [3.012, 5.659, 21.798], [7.817, 2.08, 23.938], [-0.015, 7.325, 25.033], [6.703, 7.332, 23.643], [5.226, 0.332, 25.026], [3.934, 9.081, 25.39], [1.124, 6.005, 19.324], [-0.014, 3.824, 25.033], [1.447, 0.324, 23.633], [3.975, 3.827, 23.438], [6.632, 0.341, 20.546], [2.616, 4.15, 14.132], [-0.64, 5.158, 18.42], [5.227, 3.831, 25.026], [9.023, 3.455, 19.995], [1.35, 10.082, 19.089], [6.374, 5.582, 25.456], [5.245, 4.708, 20.245], [1.449, 3.827, 23.636], [9.19, 9.08, 25.41], [6.971, 3.843, 20.899], [3.549, 10.573, 20.218], [1.136, 2.073, 25.451], [5.387, 2.534, 21.577], [5.227, 7.332, 25.023], [7.822, 5.317, 21.822], [8.73, 10.063, 19.324], [3.694, 7.518, 21.234], [8.818, 0.405, 21.263], [2.756, 1.903, 21.855], [2.566, 2.077, 23.919], [6.377, 2.083, 25.461], [6.699, 0.333, 23.644], [3.596, 3.764, 21.11], [6.374, 9.083, 25.457], [2.565, 5.579, 23.918], [4.89, 0.628, 21.568], [1.446, 7.327, 23.632], [7.817, 9.083, 23.937], [7.969, 9.045, 21.804], [5.233, 8.978, 21.513], [6.266, 6.399, 17.436], [3.974, 0.33, 23.438], [9.194, 2.074, 25.407], [9.225, 0.32, 23.452], [-0.149, 3.708, 21.487], [9.496, 7.628, 21.196], [8.816, 4.068, 18.54], [3.921, 3.086, 14.72], [6.584, 8.814, 19.854], [6.118, 10.023, 14.255], [7.316, 7.856, 13.284], [7.59, 2.969, 13.35], [3.774, 2.607, 19.436], [3.434, 0.947, 17.607], [0.175, 0.659, 17.09], [7.084, 4.382, 13.162], [3.192, 5.19, 18.787], [2.028, 7.459, 16.354], [5.669, 4.514, 13.62], [2.403, 7.06, 14.925], [3.899, 1.996, 12.823], [1.778, 2.823, 17.936], [10.329, 1.732, 10.408], [8.318, 0.379, 12.778], [7.318, 4.424, 18.763], [4.946, 5.472, 18.098], [8.02, 5.385, 13.938], [8.975, 2.983, 17.513], [-0.118, 7.695, 19.256], [0.909, 8.524, 16.189], [7.315, 4.715, 11.651], [0.222, 3.942, 15.519], [4.129, 3.329, 17.124], [0.328, 2.345, 16.259], [3.244, 2.429, 18.019], [-0.04, 9.904, 14.109]]}, "run_times": ["melt and quench of 2 cells with the learned potential PET-MAD, 64 runs (174 atoms): 2,369 to 5,615 s each on 4 vCPUs (AMD EPYC, Intel Xeon).", "r²SCAN relaxation, 128 runs (174 atoms): 483 to 8,116 s each on 16 vCPUs (AMD EPYC, Intel Xeon).", "HSE06 single point, 4 runs (174 atoms): 619 to 844 s each on 16 vCPUs (AMD EPYC)."]}